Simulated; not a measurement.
{"formula": "LaMg2PtAu", "space_group": "I4mm", "property": "Mössbauer parameters", "of": {"nucleus": "197Au"}, "method": {"name": "r²SCAN", "program": "dft", "known_error": "Those of linear gold(I) were 11 to 38% too small, and those of square-planar gold(III) up to 1.9 mm/s off, most of all where the measured one is near zero."}, "notes": ["Spin–orbit coupling is left out, which can move the gradients at and beside Pt and Au. In our tests it moved some heavy elements' by next to nothing, and Bi's in Bi₂Se₃ by over half.", "The line was fitted to shifts from −1.47 to +2.45 mm/s, so one outside that range may be further off."], "structure": {"cell": {"a": 4.158, "c": 12.729}, "sites": [["La", "2a", 0, 0, 0], ["Mg", "4b", 0, 0.5, 0.2374], ["Pt", "2a", 0, 0, 0.6004], ["Au", "2a", 0, 0, 0.38]], "relaxed_in": "r²SCAN", "starting_structure": "a calculated one from the Open Quantum Materials Database"}, "values": {"sites": {"Au": {"isomer_shift_mm_per_s": null, "quadrupole_splitting_mm_per_s": -2.57, "Vzz_1e21_V_per_m2": -24.2, "asymmetry": 0, "Vzz_axis": "along c (towards a neighbouring Pt)"}}}, "ground_state": {"method": "r²SCAN", "program": "dft", "energy_above_hull_meV_per_atom": 1, "magnetic_order": "none"}, "notes_on_the_results": {"notes": ["The parameters are for atoms at rest. Velocities are for the γ ray of 77.3 keV. The splitting has the sign of eQVzz, for the ground level's tabulated quadrupole moment Q of +547 mb (Stone, IAEA, INDC(NDS)-0833, 2021).", "At Au the isomer shift comes out as +6.23 mm/s.", "By Löwdin's projections in the DFT code, Au's d orbitals hold 9.73 electrons, and dxy + dx²−y² − (dxz + dyz)/2 − dz² is +0.01, with z along the axis of Vzz. These counts move charge from anions to cations, so they compare only between sites with like neighbours, and to about 0.03 electron. A positive imbalance makes Vzz more positive, but uneven p orbitals, which aren't counted, often outweigh it.", "The isomer shift is against a source in Pt, from the density at the nucleus by a straight line that is fitted to the measured shifts of 12 sites. It misses those by nearly a fifth of their range, so the shift isn't given as a value."]}, "run_times": {"this_property": ["r²SCAN single point with electric field gradients (5 atoms, 4,000 k-points): 60 s on 4 vCPUs (Intel Xeon).", "r²SCAN single point with electric field gradients on a coarser k-mesh as a check (5 atoms, 1,728 k-points): 38 s on 4 vCPUs (Intel Xeon).", "r²SCAN single point (5 atoms, 800 k-points): 23 s on 4 vCPUs (AMD EPYC).", "Together these used 8.1 vCPU-minutes."]}}